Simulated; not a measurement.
{"formula": "In4IBrCl2", "space_group": "P2/m", "property": "spin–orbit splittings at the band edges", "method": {"name": "r²SCAN with spin–orbit coupling", "program": "dft", "known_error": "In our tests on 11 semiconductors with no atom heavier than tellurium, r²SCAN's split-off energies were typically 5% under the measured ones (in Carrier and Wei, arXiv:cond-mat/0403409), while its gaps are usually too narrow, and its spin splittings have had only one test against measurement (Sakano et al., arXiv:1205.3005)."}, "notes": ["The bands, and so the gap, were made self-consistent with spin–orbit coupling, with no atom moved.", "The crystal has an inversion, which with time reversal keeps every level twofold, so no band's spins are split.", "Coordinates of k are in the reciprocal axes of the conventional cell."], "caution": "The crystal's structure or ground state is in some doubt; see the notes after the results.", "values": {"r²SCAN_gap_without_the_coupling_eV": 1.1, "r²SCAN_gap_with_the_coupling_eV": 1.03, "valence_top_at": "zone-boundary point k = (0.5, 0.5, −0.5)", "conduction_bottom_at": "Γ", "valence_spin_splitting_meV": 0, "valence_spin_splitting_coefficient_α_eV_Å": 0, "conduction_spin_splitting_meV": 0, "conduction_spin_splitting_coefficient_α_eV_Å": 0}, "structure": {"cell": {"a": 5.6, "b": 5.692, "c": 9.575, "beta": 125.44}, "sites": [["In", "2m", 0.1498, 0, 0.7221], ["In", "2n", 0.3312, 0.5, 0.2433], ["I", "1a", 0, 0, 0], ["Br", "1f", 0, 0.5, 0.5], ["Cl", "1e", 0.5, 0.5, 0], ["Cl", "1g", 0.5, 0, 0.5]], "relaxed_in": "r²SCAN+rVV10", "starting_structure": "a calculated one from the Alexandria database"}, "ground_state": {"method": "r²SCAN+rVV10", "program": "dft", "energy_above_hull_meV_per_atom": 74, "magnetic_order": "none"}, "notes_on_the_results": {"notes": ["Without the coupling, neither edge is a threefold level that lies clear of the other bands, so no split-off energy is given.", "The remaining notes are on the crystal's structure and ground state.", "The crystal's relaxation moved far from the starting structure.", "At its size, the gap in r²SCAN+rVV10 is typically 20 to 40% too narrow, by our tests, and can be under half the real one."]}, "run_times": {"this_property": ["r²SCAN single point, 2 runs (8 atoms): 10 s (36 k-points) and 19 s (150 k-points) on 4 vCPUs (Intel Xeon).", "r²SCAN single point with band energies, 2 runs (8 atoms, 36 k-points): 7 s (bands at 10 k-points) and 20 s (bands at 91 k-points) on 4 vCPUs (Intel Xeon).", "r²SCAN+SOC single point with band energies (8 atoms, 36 k-points, with a search for the band edges over many further k-points): 14 s on 16 vCPUs (Intel Xeon).", "Together these used 7.5 vCPU-minutes."]}}